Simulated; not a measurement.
{"material": "amorphous P₀.₈Nb₀.₂O₂.₅ on GaN", "family": "amorphous insulators on GaN and silicon carbide", "design": {"channel": "GaN", "host": "P", "guest": "Nb", "share": 0.2, "nitrogen": 0}, "what": "one periodic stack of amorphous P₀.₈Nb₀.₂O₂.₅ and GaN(0001), with two interfaces", "formula": "Ga120Nb6H18N120O84P24", "method": "Quenched from the melt with the learned potential PET-MAD, and partly relaxed in r²SCAN with the channel's inner planes held. The barriers use this stack's line-up, HSE06 edges for the channel, and dielectric-dependent PBE0 edges for the vibrating glass. The channel is two mirrored halves, whose backs are capped with hydrogen and face each other across a gap.", "check_against_measurements": {"summary": "Barriers for holes were compared with 18 photoemission values from three groups, mostly of simple oxides on GaN. A change of insulator within one group's values was 0.63 eV off, against 1.03 eV for predicting no change, but among the metal oxides alone it was hardly better than predicting no change. Barriers for electrons failed the same check (1.6 eV off, no better than no change), and oxynitrides, the interface's own dipole and the other properties are unchecked.", "properties": {"barrier for holes": {"bar": "missed, with an error in a change of 0.63 eV, where 0.5 was allowed and predicting no change gives 1.03", "least_change_taken_as_resolved": "0.65 eV"}}, "failed": {"barrier for electrons": "an error in a change of 1.63 eV, against a bar of 0.50 and 1.60 for predicting no change"}}, "known_limit": "Against 12 measured cases on GaN and SiC, ten of this method's conduction edges were within about 0.8 eV, as often high as low. MgO's was about 3 eV too low, and that of an oxide of Al and Ti 1.5 eV too high. So a change in the barrier for electrons between insulators was no better than predicting none.", "caveats": ["By our own rule, a cell is partly crystallised if its cations' strongest Bragg peak is over half a perfect crystal's. Glassy ones have 0.15 to 0.4 of it, and some lie between.", "The hybrid's gaps of these glasses can miss those of real films by about 2 eV either way. Silica's is 9.9 eV against a measured 8.9 (Afanas'ev and Stesmans, 2000), and MgO's barriers on GaN are 2.3 eV for holes and 0.1 for electrons, against a measured 1.2 and 2.8 (Supardan and colleagues, 2019)."], "quench_ps": 13.8, "partly_crystallised": false, "strongest_bragg_peak_of_the_cations": 0.217, "barriers_ev": {"electrons": 2.402, "holes": 1.299}, "r2scan_gap_at_one_k_point_ev": 0.583, "largest_force_left_ev_angstrom": 0.415, "structure_from_learned_potential": {"lattice_angstrom": [[9.567, 5.524, 0.0], [-9.567, 5.524, 0.0], [0.0, 0.0, 48.846]], "sites_fractional": [["Ga", 0.998, 0.4976, 0.573], ["Ga", 0.1661, 0.8313, 0.573], ["Ga", 0.9978, 0.9989, 0.5741], ["Ga", 0.1696, 0.335, 0.5734], ["Ga", 0.333, 0.6686, 0.5735], ["Ga", 0.3347, 0.1644, 0.5736], ["Ga", 0.4977, 0.4975, 0.5736], ["Ga", 0.6632, 0.8288, 0.5745], ["Ga", 0.4962, 0.9963, 0.5748], ["Ga", 0.6681, 0.3341, 0.574], ["Ga", 0.8337, 0.6621, 0.5739], ["Ga", 0.8336, 0.1594, 0.5767], ["N", 0.1644, 0.6631, 0.5604], ["N", 0.3326, 0.9984, 0.5603], ["N", 0.1673, 0.166, 0.5616], ["N", 0.3341, 0.503, 0.5606], ["N", 0.5, 0.8332, 0.5606], ["N", 0.5009, 0.3331, 0.5611], ["N", 0.6667, 0.6627, 0.5616], ["N", 0.8298, 0.9949, 0.5611], ["N", 0.6671, 0.1635, 0.5636], ["N", 0.8328, 0.4977, 0.5593], ["N", 0.9992, 0.8326, 0.5619], ["N", 0.9982, 0.3281, 0.5623], ["Ga", 0.1664, 0.6661, 0.5208], ["Ga", 0.3337, 1.0, 0.5209], ["Ga", 0.167, 0.1664, 0.5213], ["Ga", 0.3336, 0.5009, 0.5209], ["Ga", 0.5002, 0.8335, 0.5211], ["Ga", 0.5005, 0.3335, 0.5212], ["Ga", 0.6669, 0.6663, 0.5214], ["Ga", 0.8325, 0.9994, 0.5214], ["Ga", 0.667, 0.166, 0.5222], ["Ga", 0.8332, 0.4998, 0.5205], ["Ga", 0.9999, 0.8332, 0.5214], ["Ga", 0.9992, 0.3322, 0.5217], ["N", 0.0, 0.5, 0.5081], ["N", 0.1667, 0.8333, 0.5081], ["N", 0.0, 0.0, 0.5081], ["N", 0.1667, 0.3333, 0.5081], ["N", 0.3333, 0.6667, 0.5081], ["N", 0.3333, 0.1667, 0.5081], ["N", 0.5, 0.5, 0.5081], ["N", 0.6667, 0.8333, 0.5081], ["N", 0.5, 0.0, 0.5081], ["N", 0.6667, 0.3333, 0.5081], ["N", 0.8333, 0.6667, 0.5081], ["N", 0.8333, 0.1667, 0.5081], ["Ga", 0.0, 0.5, 0.4681], ["Ga", 0.1667, 0.8333, 0.4681], ["Ga", 0.0, 0.0, 0.4681], ["Ga", 0.1667, 0.3333, 0.4681], ["Ga", 0.3333, 0.6667, 0.4681], ["Ga", 0.3333, 0.1667, 0.4681], ["Ga", 0.5, 0.5, 0.4681], ["Ga", 0.6667, 0.8333, 0.4681], ["Ga", 0.5, 0.0, 0.4681], ["Ga", 0.6667, 0.3333, 0.4681], ["Ga", 0.8333, 0.6667, 0.4681], ["Ga", 0.8333, 0.1667, 0.4681], ["N", 0.1667, 0.6667, 0.455], ["N", 0.3333, 1.0, 0.455], ["N", 0.1667, 0.1667, 0.455], ["N", 0.3333, 0.5, 0.455], ["N", 0.5, 0.8333, 0.455], ["N", 0.5, 0.3333, 0.455], ["N", 0.6667, 0.6667, 0.455], ["N", 0.8333, 1.0, 0.455], ["N", 0.6667, 0.1667, 0.455], ["N", 0.8333, 0.5, 0.455], ["N", 0.0, 0.8333, 0.455], ["N", 1.0, 0.3333, 0.455], ["Ga", 0.1667, 0.6667, 0.4149], ["Ga", 0.3333, 1.0, 0.4149], ["Ga", 0.1667, 0.1667, 0.4149], ["Ga", 0.3333, 0.5, 0.4149], ["Ga", 0.5, 0.8333, 0.4149], ["Ga", 0.5, 0.3333, 0.4149], ["Ga", 0.6667, 0.6667, 0.4149], ["Ga", 0.8333, 1.0, 0.4149], ["Ga", 0.6667, 0.1667, 0.4149], ["Ga", 0.8333, 0.5, 0.4149], ["Ga", 0.0, 0.8333, 0.4149], ["Ga", 1.0, 0.3333, 0.4149], ["N", 0.0, 0.5, 0.4018], ["N", 0.1667, 0.8333, 0.4018], ["N", 0.0, 0.0, 0.4018], ["N", 0.1667, 0.3333, 0.4018], ["N", 0.3333, 0.6667, 0.4018], ["N", 0.3333, 0.1667, 0.4018], ["N", 0.5, 0.5, 0.4018], ["N", 0.6667, 0.8333, 0.4018], ["N", 0.5, 0.0, 0.4018], ["N", 0.6667, 0.3333, 0.4018], ["N", 0.8333, 0.6667, 0.4018], ["N", 0.8333, 0.1667, 0.4018], ["Ga", 0.0, 0.5, 0.3617], ["Ga", 0.1667, 0.8333, 0.3617], ["Ga", 0.0, 0.0, 0.3617], ["Ga", 0.1667, 0.3333, 0.3617], ["Ga", 0.3333, 0.6667, 0.3617], ["Ga", 0.3333, 0.1667, 0.3617], ["Ga", 0.5, 0.5, 0.3617], ["Ga", 0.6667, 0.8333, 0.3617], ["Ga", 0.5, 0.0, 0.3617], ["Ga", 0.6667, 0.3333, 0.3617], ["Ga", 0.8333, 0.6667, 0.3617], ["Ga", 0.8333, 0.1667, 0.3617], ["N", 0.1667, 0.6667, 0.3486], ["N", 0.3333, 1.0, 0.3486], ["N", 0.1667, 0.1667, 0.3486], ["N", 0.3333, 0.5, 0.3486], ["N", 0.5, 0.8333, 0.3486], ["N", 0.5, 0.3333, 0.3486], ["N", 0.6667, 0.6667, 0.3486], ["N", 0.8333, 1.0, 0.3486], ["N", 0.6667, 0.1667, 0.3486], ["N", 0.8333, 0.5, 0.3486], ["N", 0.0, 0.8333, 0.3486], ["N", 1.0, 0.3333, 0.3486], ["H", 0.3333, 1.0, 0.3277], ["H", 0.1667, 0.1667, 0.3277], ["H", 0.3333, 0.5, 0.3277], ["H", 0.5, 0.8333, 0.3277], ["H", 0.6667, 0.6667, 0.3277], ["H", 0.6667, 0.1667, 0.3277], ["H", 0.8333, 0.5, 0.3277], ["H", 0.0, 0.8333, 0.3277], ["H", 1.0, 0.3333, 0.3277], ["Ga", 0.999, 0.4999, 0.0025], ["Ga", 0.1643, 0.8342, 0.0012], ["Ga", 0.9952, 0.9965, 0.9977], ["Ga", 0.1636, 0.3351, 0.9997], ["Ga", 0.332, 0.6671, 0.0004], ["Ga", 0.3345, 0.1689, 0.0049], ["Ga", 0.4955, 0.4963, 0.002], ["Ga", 0.6779, 0.8371, 0.9991], ["Ga", 0.4963, 0.0018, 0.9974], ["Ga", 0.6631, 0.3267, 0.004], ["Ga", 0.821, 0.6532, 0.9969], ["Ga", 0.8335, 0.1621, 0.9997], ["N", 0.1669, 0.6701, 0.0141], ["N", 0.3335, 0.9982, 0.0144], ["N", 0.1624, 0.1673, 0.013], ["N", 0.3316, 0.5, 0.0134], ["N", 0.5045, 0.8361, 0.0097], ["N", 0.4999, 0.3339, 0.016], ["N", 0.6647, 0.6653, 0.0122], ["N", 0.8373, 0.0019, 0.0145], ["N", 0.6653, 0.1599, 0.0127], ["N", 0.8305, 0.4977, 0.0133], ["N", 0.9886, 0.8246, 0.0108], ["N", 0.9953, 0.3301, 0.0135], ["Ga", 0.1672, 0.6677, 0.0536], ["Ga", 0.334, 0.999, 0.0538], ["Ga", 0.1646, 0.1667, 0.0531], ["Ga", 0.3327, 0.4996, 0.0533], ["Ga", 0.5013, 0.8344, 0.0519], ["Ga", 0.4999, 0.3337, 0.0549], ["Ga", 0.6674, 0.6672, 0.0527], ["Ga", 0.8346, 0.0007, 0.0535], ["Ga", 0.6666, 0.1645, 0.0531], ["Ga", 0.8336, 0.5011, 0.0535], ["Ga", 0.9976, 0.8322, 0.052], ["Ga", 0.9992, 0.332, 0.0533], ["N", 0.0, 0.5, 0.0663], ["N", 0.1667, 0.8333, 0.0663], ["N", 0.0, 0.0, 0.0663], ["N", 0.1667, 0.3333, 0.0663], ["N", 0.3333, 0.6667, 0.0663], ["N", 0.3333, 0.1667, 0.0663], ["N", 0.5, 0.5, 0.0663], ["N", 0.6667, 0.8333, 0.0663], ["N", 0.5, 0.0, 0.0663], ["N", 0.6667, 0.3333, 0.0663], ["N", 0.8333, 0.6667, 0.0663], ["N", 0.8333, 0.1667, 0.0663], ["Ga", 0.0, 0.5, 0.1063], ["Ga", 0.1667, 0.8333, 0.1063], ["Ga", 0.0, 0.0, 0.1063], ["Ga", 0.1667, 0.3333, 0.1063], ["Ga", 0.3333, 0.6667, 0.1063], ["Ga", 0.3333, 0.1667, 0.1063], ["Ga", 0.5, 0.5, 0.1063], ["Ga", 0.6667, 0.8333, 0.1063], ["Ga", 0.5, 0.0, 0.1063], ["Ga", 0.6667, 0.3333, 0.1063], ["Ga", 0.8333, 0.6667, 0.1063], ["Ga", 0.8333, 0.1667, 0.1063], ["N", 0.1667, 0.6667, 0.1194], ["N", 0.3333, 1.0, 0.1194], ["N", 0.1667, 0.1667, 0.1194], ["N", 0.3333, 0.5, 0.1194], ["N", 0.5, 0.8333, 0.1194], ["N", 0.5, 0.3333, 0.1194], ["N", 0.6667, 0.6667, 0.1194], ["N", 0.8333, 1.0, 0.1194], ["N", 0.6667, 0.1667, 0.1194], ["N", 0.8333, 0.5, 0.1194], ["N", 0.0, 0.8333, 0.1194], ["N", 1.0, 0.3333, 0.1194], ["Ga", 0.1667, 0.6667, 0.1595], ["Ga", 0.3333, 1.0, 0.1595], ["Ga", 0.1667, 0.1667, 0.1595], ["Ga", 0.3333, 0.5, 0.1595], ["Ga", 0.5, 0.8333, 0.1595], ["Ga", 0.5, 0.3333, 0.1595], ["Ga", 0.6667, 0.6667, 0.1595], ["Ga", 0.8333, 1.0, 0.1595], ["Ga", 0.6667, 0.1667, 0.1595], ["Ga", 0.8333, 0.5, 0.1595], ["Ga", 0.0, 0.8333, 0.1595], ["Ga", 1.0, 0.3333, 0.1595], ["N", 0.0, 0.5, 0.1726], ["N", 0.1667, 0.8333, 0.1726], ["N", 0.0, 0.0, 0.1726], ["N", 0.1667, 0.3333, 0.1726], ["N", 0.3333, 0.6667, 0.1726], ["N", 0.3333, 0.1667, 0.1726], ["N", 0.5, 0.5, 0.1726], ["N", 0.6667, 0.8333, 0.1726], ["N", 0.5, 0.0, 0.1726], ["N", 0.6667, 0.3333, 0.1726], ["N", 0.8333, 0.6667, 0.1726], ["N", 0.8333, 0.1667, 0.1726], ["Ga", 0.0, 0.5, 0.2127], ["Ga", 0.1667, 0.8333, 0.2127], ["Ga", 0.0, 0.0, 0.2127], ["Ga", 0.1667, 0.3333, 0.2127], ["Ga", 0.3333, 0.6667, 0.2127], ["Ga", 0.3333, 0.1667, 0.2127], ["Ga", 0.5, 0.5, 0.2127], ["Ga", 0.6667, 0.8333, 0.2127], ["Ga", 0.5, 0.0, 0.2127], ["Ga", 0.6667, 0.3333, 0.2127], ["Ga", 0.8333, 0.6667, 0.2127], ["Ga", 0.8333, 0.1667, 0.2127], ["N", 0.1667, 0.6667, 0.2258], ["N", 0.3333, 1.0, 0.2258], ["N", 0.1667, 0.1667, 0.2258], ["N", 0.3333, 0.5, 0.2258], ["N", 0.5, 0.8333, 0.2258], ["N", 0.5, 0.3333, 0.2258], ["N", 0.6667, 0.6667, 0.2258], ["N", 0.8333, 1.0, 0.2258], ["N", 0.6667, 0.1667, 0.2258], ["N", 0.8333, 0.5, 0.2258], ["N", 0.0, 0.8333, 0.2258], ["N", 1.0, 0.3333, 0.2258], ["H", 0.3333, 1.0, 0.2467], ["H", 0.1667, 0.1667, 0.2467], ["H", 0.3333, 0.5, 0.2467], ["H", 0.5, 0.8333, 0.2467], ["H", 0.6667, 0.6667, 0.2467], ["H", 0.6667, 0.1667, 0.2467], ["H", 0.8333, 0.5, 0.2467], ["H", 0.0, 0.8333, 0.2467], ["H", 1.0, 0.3333, 0.2467], ["O", 0.9681, 0.063, 0.7932], ["O", 0.1977, 0.3042, 0.7937], ["P", 0.8873, 0.9267, 0.6791], ["O", 0.8099, 0.4776, 0.8836], ["P", 0.7729, 0.9826, 0.9468], ["O", 0.5093, 0.2256, 0.6553], ["O", 0.3159, 0.4761, 0.7303], ["Nb", 0.7981, 0.1705, 0.8396], ["O", 0.8419, 0.4966, 0.6525], ["O", 0.7079, 0.058, 0.8145], ["O", 0.5274, 0.9029, 0.8885], ["O", 0.3501, 0.5249, 0.6499], ["O", 0.516, 0.5839, 0.8243], ["O", 0.8295, 0.9504, 0.6516], ["P", 0.0799, 0.2, 0.809], ["O", 0.7641, 0.8083, 0.6943], ["O", 0.0175, 0.9561, 0.7504], ["O", 0.8601, 0.4497, 0.7001], ["O", 0.2894, 0.6427, 0.9636], ["Nb", 0.1787, 0.8727, 0.6741], ["P", 0.6042, 0.7871, 0.7044], ["O", 0.8854, 0.0926, 0.7477], ["O", 0.6778, 0.5799, 0.8608], ["O", 0.314, 0.1811, 0.8668], ["P", 0.8247, 0.6246, 0.8745], ["O", 0.3319, 0.6583, 0.8787], ["P", 0.1531, 0.5129, 0.9537], ["O", 0.758, 0.5725, 0.9596], ["O", 0.8432, 0.1224, 0.614], ["P", 0.921, 0.9858, 0.7648], ["O", 0.4826, 0.6518, 0.7659], ["O", 0.1139, 0.1213, 0.8331], ["O", 0.3287, 0.4413, 0.9098], ["O", 0.7455, 0.7841, 0.8276], ["P", 0.3234, 0.4097, 0.6297], ["O", 0.07, 0.036, 0.9612], ["P", 0.9493, 0.1208, 0.8955], ["O", 0.8445, 0.6337, 0.6112], ["O", 0.3279, 0.6973, 0.6114], ["P", 0.9105, 0.4813, 0.8584], ["O", 0.0057, 0.9016, 0.6766], ["O", 0.5534, 0.7861, 0.675], ["O", 0.9247, 0.6289, 0.8494], ["P", 0.8294, 0.0808, 0.7181], ["O", 0.5655, 0.3658, 0.9251], ["Nb", 0.6383, 0.6881, 0.7894], ["O", 0.0176, 0.4221, 0.7352], ["P", 0.6286, 0.6731, 0.8448], ["O", 0.8201, 0.2048, 0.7099], ["O", 0.9839, 0.2442, 0.8241], ["O", 0.0384, 0.1853, 0.65], ["P", 0.9609, 0.5119, 0.6746], ["O", 0.4789, 0.0358, 0.9597], ["O", 0.9915, 0.0081, 0.6116], ["O", 0.7951, 0.881, 0.9665], ["O", 0.1985, 0.3603, 0.6108], ["O", 0.6304, 0.7912, 0.6108], ["O", 0.6433, 0.1442, 0.9147], ["Nb", 0.4749, 0.1482, 0.9331], ["O", 0.6232, 0.3129, 0.9668], ["O", 0.6973, 0.5799, 0.7812], ["P", 0.6171, 0.4406, 0.9531], ["O", 0.1551, 0.3798, 0.963], ["O", 0.8752, 0.7406, 0.8934], ["O", 0.8234, 0.3674, 0.838], ["O", 0.195, 0.3305, 0.8622], ["O", 0.7519, 0.3345, 0.7451], ["P", 0.3231, 0.828, 0.6219], ["P", 0.8725, 0.3736, 0.7276], ["O", 0.7737, 0.8645, 0.7718], ["O", 0.3772, 0.1717, 0.6096], ["O", 0.705, 0.3699, 0.6111], ["O", 0.0221, 0.5115, 0.9653], ["O", 0.4216, 0.0523, 0.8963], ["O", 0.3316, 0.1577, 0.967], ["O", 0.8785, 0.0177, 0.9204], ["P", 0.1983, 0.0256, 0.9539], ["O", 0.0373, 0.4428, 0.6663], ["Nb", 0.2083, 0.46, 0.8918], ["O", 0.0188, 0.2706, 0.9044], ["Nb", 0.5502, 0.6797, 0.6417], ["O", 0.6289, 0.131, 0.8629], ["O", 0.9285, 0.0582, 0.6986], ["P", 0.8401, 0.4984, 0.6209], ["O", 0.1918, 0.8268, 0.6102], ["O", 0.8327, 0.125, 0.9622], ["O", 0.8407, 0.0832, 0.8727], ["O", 0.2519, 0.0427, 0.6517], ["P", 0.461, 0.7803, 0.866], ["P", 0.5606, 0.0604, 0.8893], ["O", 0.5783, 0.7305, 0.8687], ["O", 0.4625, 0.4884, 0.6117], ["P", 0.3778, 0.18, 0.6412], ["O", 0.3214, 0.2901, 0.646], ["O", 0.045, 0.672, 0.679], ["O", 0.5853, 0.6506, 0.72], ["O", 0.2592, 0.924, 0.7043], ["O", 0.97, 0.4954, 0.6103], ["O", 0.3108, 0.8264, 0.6529], ["O", 0.1423, 0.5253, 0.9229], ["O", 0.6574, 0.6218, 0.6525], ["O", 0.0398, 0.4869, 0.8677], ["O", 0.501, 0.4635, 0.9649], ["P", 0.4354, 0.612, 0.7354], ["P", 0.9386, 0.0842, 0.6307], ["O", 0.0644, 0.0898, 0.8839], ["O", 0.6818, 0.945, 0.7173], ["O", 0.4584, 0.9583, 0.612], ["O", 0.4546, 0.8271, 0.8386], ["O", 0.2584, 0.0534, 0.9251], ["P", 0.1887, 0.1875, 0.8616], ["O", 0.1793, 0.8857, 0.9645], ["O", 0.4551, 0.7509, 0.7208], ["O", 0.6255, 0.9122, 0.9389]]}, "structure_after_r2scan": {"lattice_angstrom": [[9.567, 5.524, 0.0], [-9.567, 5.524, 0.0], [0.0, 0.0, 48.846]], "sites_fractional": [["Ga", 0.9985, 0.4986, 0.5736], ["Ga", 0.1659, 0.8322, 0.5728], ["Ga", 0.998, 0.9999, 0.5745], ["Ga", 0.1727, 0.3372, 0.574], ["Ga", 0.3331, 0.6699, 0.5739], ["Ga", 0.3354, 0.1656, 0.5737], ["Ga", 0.5, 0.4997, 0.5739], ["Ga", 0.664, 0.8301, 0.5751], ["Ga", 0.4962, 0.9969, 0.5751], ["Ga", 0.6677, 0.3351, 0.5744], ["Ga", 0.8346, 0.6634, 0.5741], ["Ga", 0.835, 0.1611, 0.5769], ["N", 0.1643, 0.6638, 0.5604], ["N", 0.3331, 0.9996, 0.5603], ["N", 0.1678, 0.1671, 0.5618], ["N", 0.336, 0.5051, 0.5608], ["N", 0.5005, 0.8341, 0.5609], ["N", 0.5016, 0.3348, 0.5609], ["N", 0.6681, 0.6649, 0.5618], ["N", 0.8303, 0.9962, 0.5613], ["N", 0.6677, 0.1646, 0.5638], ["N", 0.8336, 0.4985, 0.5595], ["N", 0.9994, 0.8339, 0.5618], ["N", 0.0007, 0.3301, 0.5627], ["Ga", 0.1664, 0.6659, 0.521], ["Ga", 0.3338, 0.0001, 0.521], ["Ga", 0.1669, 0.1666, 0.5216], ["Ga", 0.3339, 0.5013, 0.5211], ["Ga", 0.5003, 0.8337, 0.5214], ["Ga", 0.5008, 0.334, 0.5212], ["Ga", 0.6671, 0.6667, 0.5217], ["Ga", 0.8324, 0.9994, 0.5217], ["Ga", 0.667, 0.1661, 0.5225], ["Ga", 0.8333, 0.5, 0.5207], ["Ga", 0.9997, 0.8334, 0.5215], ["Ga", 0.9996, 0.3325, 0.522], ["N", 0.0, 0.5, 0.5081], ["N", 0.1667, 0.8333, 0.5081], ["N", 0.0, 0.0, 0.5081], ["N", 0.1667, 0.3333, 0.5081], ["N", 0.3333, 0.6667, 0.5081], ["N", 0.3333, 0.1667, 0.5081], ["N", 0.5, 0.5, 0.5081], ["N", 0.6667, 0.8333, 0.5081], ["N", 0.5, 0.0, 0.5081], ["N", 0.6667, 0.3333, 0.5081], ["N", 0.8333, 0.6667, 0.5081], ["N", 0.8333, 0.1667, 0.5081], ["Ga", 0.0, 0.5, 0.4681], ["Ga", 0.1667, 0.8333, 0.4681], ["Ga", 0.0, 0.0, 0.4681], ["Ga", 0.1667, 0.3333, 0.4681], ["Ga", 0.3333, 0.6667, 0.4681], ["Ga", 0.3333, 0.1667, 0.4681], ["Ga", 0.5, 0.5, 0.4681], ["Ga", 0.6667, 0.8333, 0.4681], ["Ga", 0.5, 0.0, 0.4681], ["Ga", 0.6667, 0.3333, 0.4681], ["Ga", 0.8333, 0.6667, 0.4681], ["Ga", 0.8333, 0.1667, 0.4681], ["N", 0.1667, 0.6667, 0.455], ["N", 0.3333, 1.0, 0.455], ["N", 0.1667, 0.1667, 0.455], ["N", 0.3333, 0.5, 0.455], ["N", 0.5, 0.8333, 0.455], ["N", 0.5, 0.3333, 0.455], ["N", 0.6667, 0.6667, 0.455], ["N", 0.8333, 1.0, 0.455], ["N", 0.6667, 0.1667, 0.455], ["N", 0.8333, 0.5, 0.455], ["N", 0.0, 0.8333, 0.455], ["N", 1.0, 0.3333, 0.455], ["Ga", 0.1667, 0.6667, 0.4149], ["Ga", 0.3333, 1.0, 0.4149], ["Ga", 0.1667, 0.1667, 0.4149], ["Ga", 0.3333, 0.5, 0.4149], ["Ga", 0.5, 0.8333, 0.4149], ["Ga", 0.5, 0.3333, 0.4149], ["Ga", 0.6667, 0.6667, 0.4149], ["Ga", 0.8333, 1.0, 0.4149], ["Ga", 0.6667, 0.1667, 0.4149], ["Ga", 0.8333, 0.5, 0.4149], ["Ga", 0.0, 0.8333, 0.4149], ["Ga", 1.0, 0.3333, 0.4149], ["N", 0.0, 0.5, 0.4018], ["N", 0.1667, 0.8333, 0.4018], ["N", 0.0, 0.0, 0.4018], ["N", 0.1667, 0.3333, 0.4018], ["N", 0.3333, 0.6667, 0.4018], ["N", 0.3333, 0.1667, 0.4018], ["N", 0.5, 0.5, 0.4018], ["N", 0.6667, 0.8333, 0.4018], ["N", 0.5, 0.0, 0.4018], ["N", 0.6667, 0.3333, 0.4018], ["N", 0.8333, 0.6667, 0.4018], ["N", 0.8333, 0.1667, 0.4018], ["Ga", 0.0, 0.5, 0.3617], ["Ga", 0.1667, 0.8333, 0.3617], ["Ga", 0.0, 0.0, 0.3617], ["Ga", 0.1667, 0.3333, 0.3617], ["Ga", 0.3333, 0.6667, 0.3617], ["Ga", 0.3333, 0.1667, 0.3617], ["Ga", 0.5, 0.5, 0.3617], ["Ga", 0.6667, 0.8333, 0.3617], ["Ga", 0.5, 0.0, 0.3617], ["Ga", 0.6667, 0.3333, 0.3617], ["Ga", 0.8333, 0.6667, 0.3617], ["Ga", 0.8333, 0.1667, 0.3617], ["N", 0.1667, 0.6667, 0.3486], ["N", 0.3333, 1.0, 0.3486], ["N", 0.1667, 0.1667, 0.3486], ["N", 0.3333, 0.5, 0.3486], ["N", 0.5, 0.8333, 0.3486], ["N", 0.5, 0.3333, 0.3486], ["N", 0.6667, 0.6667, 0.3486], ["N", 0.8333, 1.0, 0.3486], ["N", 0.6667, 0.1667, 0.3486], ["N", 0.8333, 0.5, 0.3486], ["N", 0.0, 0.8333, 0.3486], ["N", 1.0, 0.3333, 0.3486], ["H", 0.3333, 1.0, 0.3277], ["H", 0.1667, 0.1667, 0.3277], ["H", 0.3333, 0.5, 0.3277], ["H", 0.5, 0.8333, 0.3277], ["H", 0.6667, 0.6667, 0.3277], ["H", 0.6667, 0.1667, 0.3277], ["H", 0.8333, 0.5, 0.3277], ["H", 0.0, 0.8333, 0.3277], ["H", 1.0, 0.3333, 0.3277], ["Ga", 0.0005, 0.5022, 0.002], ["Ga", 0.168, 0.8381, 0.0008], ["Ga", 0.9965, 0.9956, 0.996], ["Ga", 0.166, 0.3355, 0.9998], ["Ga", 0.3321, 0.6672, 0.0005], ["Ga", 0.3379, 0.1716, 0.0048], ["Ga", 0.4993, 0.4987, 0.0011], ["Ga", 0.6719, 0.8416, 0.997], ["Ga", 0.4992, 0.0015, 0.9982], ["Ga", 0.6664, 0.329, 0.004], ["Ga", 0.8245, 0.659, 0.9962], ["Ga", 0.8389, 0.1647, 0.0007], ["N", 0.1678, 0.672, 0.0139], ["N", 0.3365, 0.0009, 0.0145], ["N", 0.1644, 0.1676, 0.0127], ["N", 0.3348, 0.501, 0.0132], ["N", 0.5007, 0.835, 0.0112], ["N", 0.5034, 0.3368, 0.0159], ["N", 0.6663, 0.671, 0.0109], ["N", 0.8353, 0.9998, 0.0142], ["N", 0.669, 0.162, 0.0127], ["N", 0.8327, 0.501, 0.0131], ["N", 0.993, 0.8272, 0.0109], ["N", 0.9991, 0.3337, 0.0138], ["Ga", 0.1672, 0.6682, 0.0534], ["Ga", 0.334, 0.9991, 0.0538], ["Ga", 0.1642, 0.1664, 0.0528], ["Ga", 0.3333, 0.4998, 0.0532], ["Ga", 0.501, 0.8341, 0.0522], ["Ga", 0.5001, 0.3342, 0.0548], ["Ga", 0.6676, 0.6685, 0.052], ["Ga", 0.8338, 0.9996, 0.0531], ["Ga", 0.667, 0.1647, 0.0531], ["Ga", 0.834, 0.5018, 0.0533], ["Ga", 0.9979, 0.8327, 0.0518], ["Ga", 0.9997, 0.3327, 0.0534], ["N", 0.0, 0.5, 0.0663], ["N", 0.1667, 0.8333, 0.0663], ["N", 0.0, 0.0, 0.0663], ["N", 0.1667, 0.3333, 0.0663], ["N", 0.3333, 0.6667, 0.0663], ["N", 0.3333, 0.1667, 0.0663], ["N", 0.5, 0.5, 0.0663], ["N", 0.6667, 0.8333, 0.0663], ["N", 0.5, 0.0, 0.0663], ["N", 0.6667, 0.3333, 0.0663], ["N", 0.8333, 0.6667, 0.0663], ["N", 0.8333, 0.1667, 0.0663], ["Ga", 0.0, 0.5, 0.1063], ["Ga", 0.1667, 0.8333, 0.1063], ["Ga", 0.0, 0.0, 0.1063], ["Ga", 0.1667, 0.3333, 0.1063], ["Ga", 0.3333, 0.6667, 0.1063], ["Ga", 0.3333, 0.1667, 0.1063], ["Ga", 0.5, 0.5, 0.1063], ["Ga", 0.6667, 0.8333, 0.1063], ["Ga", 0.5, 0.0, 0.1063], ["Ga", 0.6667, 0.3333, 0.1063], ["Ga", 0.8333, 0.6667, 0.1063], ["Ga", 0.8333, 0.1667, 0.1063], ["N", 0.1667, 0.6667, 0.1194], ["N", 0.3333, 1.0, 0.1194], ["N", 0.1667, 0.1667, 0.1194], ["N", 0.3333, 0.5, 0.1194], ["N", 0.5, 0.8333, 0.1194], ["N", 0.5, 0.3333, 0.1194], ["N", 0.6667, 0.6667, 0.1194], ["N", 0.8333, 1.0, 0.1194], ["N", 0.6667, 0.1667, 0.1194], ["N", 0.8333, 0.5, 0.1194], ["N", 0.0, 0.8333, 0.1194], ["N", 1.0, 0.3333, 0.1194], ["Ga", 0.1667, 0.6667, 0.1595], ["Ga", 0.3333, 1.0, 0.1595], ["Ga", 0.1667, 0.1667, 0.1595], ["Ga", 0.3333, 0.5, 0.1595], ["Ga", 0.5, 0.8333, 0.1595], ["Ga", 0.5, 0.3333, 0.1595], ["Ga", 0.6667, 0.6667, 0.1595], ["Ga", 0.8333, 1.0, 0.1595], ["Ga", 0.6667, 0.1667, 0.1595], ["Ga", 0.8333, 0.5, 0.1595], ["Ga", 0.0, 0.8333, 0.1595], ["Ga", 1.0, 0.3333, 0.1595], ["N", 0.0, 0.5, 0.1726], ["N", 0.1667, 0.8333, 0.1726], ["N", 0.0, 0.0, 0.1726], ["N", 0.1667, 0.3333, 0.1726], ["N", 0.3333, 0.6667, 0.1726], ["N", 0.3333, 0.1667, 0.1726], ["N", 0.5, 0.5, 0.1726], ["N", 0.6667, 0.8333, 0.1726], ["N", 0.5, 0.0, 0.1726], ["N", 0.6667, 0.3333, 0.1726], ["N", 0.8333, 0.6667, 0.1726], ["N", 0.8333, 0.1667, 0.1726], ["Ga", 0.0, 0.5, 0.2127], ["Ga", 0.1667, 0.8333, 0.2127], ["Ga", 0.0, 0.0, 0.2127], ["Ga", 0.1667, 0.3333, 0.2127], ["Ga", 0.3333, 0.6667, 0.2127], ["Ga", 0.3333, 0.1667, 0.2127], ["Ga", 0.5, 0.5, 0.2127], ["Ga", 0.6667, 0.8333, 0.2127], ["Ga", 0.5, 0.0, 0.2127], ["Ga", 0.6667, 0.3333, 0.2127], ["Ga", 0.8333, 0.6667, 0.2127], ["Ga", 0.8333, 0.1667, 0.2127], ["N", 0.1667, 0.6667, 0.2258], ["N", 0.3333, 1.0, 0.2258], ["N", 0.1667, 0.1667, 0.2258], ["N", 0.3333, 0.5, 0.2258], ["N", 0.5, 0.8333, 0.2258], ["N", 0.5, 0.3333, 0.2258], ["N", 0.6667, 0.6667, 0.2258], ["N", 0.8333, 1.0, 0.2258], ["N", 0.6667, 0.1667, 0.2258], ["N", 0.8333, 0.5, 0.2258], ["N", 0.0, 0.8333, 0.2258], ["N", 1.0, 0.3333, 0.2258], ["H", 0.3333, 1.0, 0.2467], ["H", 0.1667, 0.1667, 0.2467], ["H", 0.3333, 0.5, 0.2467], ["H", 0.5, 0.8333, 0.2467], ["H", 0.6667, 0.6667, 0.2467], ["H", 0.6667, 0.1667, 0.2467], ["H", 0.8333, 0.5, 0.2467], ["H", 0.0, 0.8333, 0.2467], ["H", 1.0, 0.3333, 0.2467], ["O", 0.0133, 0.0667, 0.79], ["O", 0.2195, 0.3073, 0.8027], ["P", 0.8965, 0.9539, 0.6815], ["O", 0.854, 0.4921, 0.8853], ["P", 0.8039, 0.9847, 0.9515], ["O", 0.5143, 0.2144, 0.6546], ["O", 0.3255, 0.4985, 0.7323], ["Nb", 0.7956, 0.1669, 0.8387], ["O", 0.8379, 0.4976, 0.653], ["O", 0.6982, 0.0769, 0.8118], ["O", 0.5508, 0.8917, 0.8932], ["O", 0.3614, 0.5328, 0.6502], ["O", 0.5467, 0.5876, 0.8277], ["O", 0.8368, 0.9675, 0.6532], ["P", 0.0908, 0.1875, 0.8117], ["O", 0.7741, 0.835, 0.6967], ["O", 0.9753, 0.9286, 0.746], ["O", 0.8533, 0.4681, 0.7015], ["O", 0.2924, 0.6457, 0.9635], ["Nb", 0.1778, 0.8841, 0.6744], ["P", 0.6128, 0.8097, 0.7064], ["O", 0.8955, 0.1094, 0.7501], ["O", 0.7221, 0.5891, 0.8608], ["O", 0.3018, 0.1448, 0.8697], ["P", 0.8694, 0.6375, 0.8746], ["O", 0.3606, 0.6439, 0.8818], ["P", 0.158, 0.5136, 0.9536], ["O", 0.7666, 0.5735, 0.9589], ["O", 0.8503, 0.131, 0.6141], ["P", 0.918, 0.9885, 0.7647], ["O", 0.4901, 0.6725, 0.7682], ["O", 0.1052, 0.0958, 0.8361], ["O", 0.3264, 0.4141, 0.9134], ["O", 0.7698, 0.8002, 0.8305], ["P", 0.3409, 0.4192, 0.6301], ["O", 0.1001, 0.0704, 0.9597], ["P", 0.9434, 0.1111, 0.8961], ["O", 0.847, 0.637, 0.6113], ["O", 0.3241, 0.6982, 0.6116], ["P", 0.9423, 0.4836, 0.8591], ["O", 0.0183, 0.9336, 0.6797], ["O", 0.5599, 0.8023, 0.6769], ["O", 0.9642, 0.6334, 0.8494], ["P", 0.8343, 0.1053, 0.721], ["O", 0.5795, 0.3661, 0.9246], ["Nb", 0.6431, 0.7064, 0.792], ["O", 0.0141, 0.4615, 0.7385], ["P", 0.6629, 0.6799, 0.8472], ["O", 0.8219, 0.2294, 0.7155], ["O", 0.9762, 0.2148, 0.8237], ["O", 0.0517, 0.1956, 0.6487], ["P", 0.9557, 0.5242, 0.6764], ["O", 0.4864, 0.0306, 0.9604], ["O", 0.9884, 0.0066, 0.612], ["O", 0.8515, 0.8904, 0.9667], ["O", 0.2166, 0.3644, 0.6109], ["O", 0.6347, 0.8017, 0.6117], ["O", 0.6596, 0.1352, 0.9167], ["Nb", 0.4893, 0.1474, 0.9339], ["O", 0.6349, 0.3139, 0.9665], ["O", 0.7119, 0.6139, 0.7792], ["P", 0.627, 0.4405, 0.9526], ["O", 0.1618, 0.3828, 0.9634], ["O", 0.9212, 0.7581, 0.8922], ["O", 0.8408, 0.3684, 0.8401], ["O", 0.1954, 0.3063, 0.8651], ["O", 0.7449, 0.3686, 0.7474], ["P", 0.3172, 0.8281, 0.6221], ["P", 0.8682, 0.4053, 0.7309], ["O", 0.7729, 0.8943, 0.7776], ["O", 0.3858, 0.183, 0.6093], ["O", 0.7044, 0.374, 0.6112], ["O", 0.0259, 0.5118, 0.9647], ["O", 0.4345, 0.0354, 0.8988], ["O", 0.3535, 0.1651, 0.967], ["O", 0.8502, 0.0032, 0.9201], ["P", 0.2158, 0.0406, 0.9535], ["O", 0.0361, 0.4572, 0.6697], ["Nb", 0.2192, 0.4448, 0.8936], ["O", 0.0168, 0.259, 0.9061], ["Nb", 0.5588, 0.6954, 0.6436], ["O", 0.6319, 0.1123, 0.8646], ["O", 0.9311, 0.0894, 0.6993], ["P", 0.84, 0.5008, 0.6214], ["O", 0.1864, 0.8262, 0.61], ["O", 0.8694, 0.1333, 0.9635], ["O", 0.8441, 0.0769, 0.8721], ["O", 0.2517, 0.0485, 0.6501], ["P", 0.4908, 0.7689, 0.8702], ["P", 0.5744, 0.0462, 0.8919], ["O", 0.6094, 0.7222, 0.8733], ["O", 0.4787, 0.5007, 0.6121], ["P", 0.3852, 0.1828, 0.641], ["O", 0.3438, 0.3035, 0.6471], ["O", 0.0358, 0.6859, 0.6785], ["O", 0.5955, 0.6738, 0.7222], ["O", 0.2651, 0.9354, 0.704], ["O", 0.9688, 0.4952, 0.6109], ["O", 0.3035, 0.8272, 0.6529], ["O", 0.1502, 0.5206, 0.9227], ["O", 0.6702, 0.6427, 0.6542], ["O", 0.07, 0.4812, 0.8663], ["O", 0.5103, 0.4626, 0.9643], ["P", 0.4454, 0.634, 0.7374], ["P", 0.9445, 0.0912, 0.631], ["O", 0.0554, 0.0698, 0.8873], ["O", 0.687, 0.9687, 0.7192], ["O", 0.4523, 0.9585, 0.612], ["O", 0.4909, 0.8207, 0.8428], ["O", 0.2792, 0.0627, 0.925], ["P", 0.1811, 0.1595, 0.8646], ["O", 0.1822, 0.8963, 0.9644], ["O", 0.4636, 0.7724, 0.7229], ["O", 0.6467, 0.9003, 0.9579]]}, "definitions": "The barrier for holes is the channel's valence edge less the insulator's, and that for electrons is the insulator's conduction edge less the channel's. By our own rule, the glass's valence edge passes over one filled level for every 20 anions, which in oxides usually puts it 0.2 to 0.7 eV under the highest, and with nitrogen can put it further. Its conduction edge passes over up to as many empty levels that are spread over fewer than ten atoms.", "run_times": ["r²SCAN and HSE06 on the channel's crystal (4 atoms): 11 s on 16 vCPUs (Intel Xeon).", "melt, quench and vibrations of the glass with PET-MAD, 6 runs (105 atoms): 2,939 to 4,250 s each on 4 vCPUs (AMD EPYC).", "r²SCAN relaxation of the glass in the DFT code, 6 runs (105 atoms): 269 to 955 s each on 16 vCPUs (Intel Xeon).", "levels of the glass in the DFT code, once with HSE06 and twice with dielectric-dependent PBE0, 6 runs (105 atoms): 385 to 1,620 s each on 16 vCPUs (Intel Xeon).", "melt and quench of the insulator on the channel with PET-MAD, 10 runs (282 atoms): 523 to 1,828 s each on 16 vCPUs (AMD EPYC, Intel Xeon).", "r²SCAN relaxation of the stack in the DFT code, 10 runs (372 atoms): 819 to 1,743 s each on 16 vCPUs (Intel Xeon)."]}